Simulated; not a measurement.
{"material": "amorphous SiO₂/largely crystalline HfO₂ with an oxide layer of 75% Al and 25% Lu", "family": "dipole layers between amorphous silica and largely crystalline hafnia", "design": {"dopant": "Al", "codopant": "Lu", "share": 25}, "added_cations_1e14_per_cm2": {"Al": 5.44, "Lu": 1.81}, "method": "Learned potentials made this structure. NEP89 quenched the two films, and PET-MAD relaxed them, and then, with every mass set to 25 u, melted the middle of the stack at 5000 K, held it at 3200 K for 4.5 ps, cooled it to 1400 K in 9 ps and then to 100 K, and relaxed it. r²SCAN at 500 eV (PAW, Γ point, dipole correction) then relaxed it for up to 12 steps, towards 0.12 eV/Å. Atoms tagged 0 stayed where the potentials put them, and those tagged 2 moved as one body. The undoped stacks' and crystalline oxides' values were calculated beforehand in the DFT code, with the same PAW files. A threshold shift is the vacuum step of a blank, which is the same stack with a layer of HfO₂, less this stack's.", "check_against_measurements": "This method missed its check: for six elements, differences between mean shifts were 0.32 V off, where 0.25 was allowed and predicting no change gives 0.44. That supports a large change's direction, and not its size. The other quantities are unchecked. Measured with Al alone, in other stacks: +40 mV for each 10¹⁴/cm² (Suarez-Segovia et al., IEEE Electron Device Letters), and +0.12 V for 0.56 nm of its oxide (Zheng et al., IEEE Transactions on Electron Devices, 2022). No measured shift was compared for Lu.", "limits": "There is no silicon channel, gate metal or fixed charge, and the layer was put at the interface by hand. The potentials have no explicit long-range electrostatics. PET-MAD's energies favour large dipoles more than r²SCAN's do, so it probably exaggerates differences between layers. The slab's free faces can set its gap. The melt's height is fixed by an assumed volume for each oxide, which the added thickness mostly repeats.", "note": "This is one small glass. Its step scatters from glass to glass by 0.6 to 1.2 V, depending on the layer, so only the mean of many is a prediction. A state's shares are as the DFT code divides it among the atoms, and another division would give other shares.", "zero_of_the_shifts": "The blank only adds HfO₂ to HfO₂, which should shift nothing, yet its vacuum step lies 0.26 ± 0.05 V from that of the stack with no layer, for an unknown cause. So the zero of these shifts is unsure by about that much, and those from the blank were mostly more negative than the measured ones. This layer's mean shift is negative from the blank and positive from the stack with no layer, so the calculation doesn't show which way it moves a threshold.", "threshold_shift_of_all_cells_V": {"mean": -0.041, "standard_error": 0.077, "cells": 127, "mean_from_the_stack_with_no_layer": 0.223}, "r2SCAN": {"vacuum_step_hafnia_less_silica_eV": -1.77, "slab_gap_eV": 4.397, "highest_filled_state_shares": {"O": 0.94, "Si": 0.02, "Hf": 0.02, "Lu": 0.02, "Al": 0.0}, "lowest_empty_state_shares": {"O": 0.4, "Si": 0.0, "Hf": 0.6, "Lu": 0.0, "Al": 0.0}, "threshold_shift_V": 0.269, "largest_force_left_eV_per_angstrom": 0.067, "dopants": {"Al": {"effective_coordination_number": 4.46, "oxygen_bond_angstrom": 1.809, "share_of_its_oxygens_on_Si": 0.35, "share_of_its_oxygens_on_Hf": 0.65}, "Lu": {"effective_coordination_number": 5.79, "oxygen_bond_angstrom": 2.236, "share_of_its_oxygens_on_Si": 0.46, "share_of_its_oxygens_on_Hf": 0.54}}, "Si_O_Si_bridges": 42, "oxygens_on_one_Si": 12, "O_O_bonds": 0}, "structure_from_the_learned_potentials": {"cell_angstrom": [10.5, 10.5, 28.0], "elements": "O Si O O O O Si O O O Si O O O Si O O Si O Si O Si O O O Si O Si Si O Si Si O O O O Si O O O O O Si O O O O O Si Si Si Si O O O O O O O O Si O O Si Si Si O O Si O Si O O Hf O Hf Hf Hf Hf O Hf O Hf Hf O O Hf O Hf O Hf O Hf O O Hf O O O Hf O Hf O O O O O O O O O O Hf O O O O O O O O O O O Hf Hf Hf O Hf O O Hf O O O O Hf O Hf O Hf O O O Lu O O O Al Al O O O O Al Al Lu O Al O O O O Al", "tags": "01010000100110100100010101110100001000111101111011010101101111101001001111221122122112121211222211111221222112212122211112221221111212111222212111111111111111111111", "positions_angstrom": [[2.121, 7.28, 5.005], [6.77, 9.227, 9.523], [10.264, 1.556, 7.74], [6.766, 3.155, 15.072], [2.691, 8.242, 7.495], [8.355, 8.876, 6.56], [4.831, 10.38, 5.889], [0.05, 10.174, 5.78], [9.088, 1.621, 17.967], [6.27, 8.581, 8.128], [0.687, 0.964, 6.517], [2.597, 1.482, 11.882], [1.399, 2.318, 9.634], [10.127, 7.461, 5.376], [1.076, 8.71, 11.026], [0.096, 8.623, 7.792], [5.405, 4.219, 6.155], [5.975, 4.578, 9.555], [1.073, 3.748, 7.345], [0.381, 2.865, 8.5], [3.674, 9.359, 5.311], [9.002, 4.837, 10.199], [3.021, 3.514, 5.482], [8.198, 8.567, 9.843], [0.8, 4.905, 5.021], [4.967, 8.528, 12.065], [7.936, 7.142, 12.159], [2.91, 4.593, 14.474], [0.868, 6.426, 5.589], [6.193, 2.959, 9.396], [1.425, 3.586, 5.77], [3.498, 0.993, 8.112], [4.831, 1.484, 5.415], [4.603, 10.494, 7.481], [7.843, 1.898, 11.329], [6.742, 6.724, 6.398], [9.913, 8.779, 6.33], [4.023, 2.496, 7.714], [3.554, 0.643, 9.683], [3.408, 4.846, 12.932], [10.092, 8.414, 11.516], [7.472, 5.119, 9.735], [6.857, 8.356, 6.642], [5.022, 4.809, 10.842], [6.348, 9.759, 17.597], [9.749, 3.797, 9.182], [4.204, 7.12, 11.862], [1.055, 6.288, 7.208], [4.622, 5.59, 12.188], [8.866, 7.57, 10.933], [1.317, 7.613, 8.098], [1.327, 9.232, 13.923], [0.813, 2.128, 5.367], [9.649, 6.797, 17.027], [2.126, 0.716, 7.259], [0.134, 1.888, 11.907], [5.302, 1.547, 11.401], [6.137, 9.443, 5.646], [6.774, 0.355, 9.486], [1.528, 7.753, 9.758], [3.931, 0.747, 11.268], [9.591, 6.34, 10.13], [4.305, 4.931, 15.389], [5.452, 5.758, 6.769], [6.583, 1.706, 10.383], [3.242, 7.932, 5.977], [4.287, 6.706, 6.162], [5.84, 8.754, 10.744], [4.372, 2.923, 6.171], [5.309, 5.519, 8.375], [1.269, 1.335, 10.913], [10.466, 10.12, 13.641], [6.042, 4.713, 17.372], [8.426, 2.413, 15.731], [2.529, 3.354, 20.974], [4.28, 4.768, 21.459], [4.269, 5.909, 17.507], [9.607, 3.427, 18.894], [4.279, 10.015, 21.473], [6.034, 5.88, 21.179], [6.103, 8.273, 18.899], [9.528, 3.35, 20.978], [0.779, 4.765, 21.459], [2.614, 8.566, 18.76], [2.109, 1.895, 17.051], [2.529, 0.628, 21.177], [9.647, 8.197, 18.871], [4.278, 8.641, 22.945], [0.537, 0.682, 17.823], [7.776, 3.392, 22.932], [5.908, 3.38, 18.887], [7.791, 4.325, 19.337], [9.53, 2.099, 22.561], [2.529, 8.602, 20.99], [4.276, 3.396, 22.93], [0.78, 10.014, 21.473], [9.124, 4.31, 11.696], [4.226, 4.596, 19.259], [7.827, 7.14, 18.839], [1.204, 6.564, 16.556], [4.305, 7.276, 19.07], [7.781, 4.766, 21.463], [0.779, 6.2, 22.99], [7.92, 8.426, 14.786], [4.28, 0.957, 22.99], [6.027, 3.356, 20.975], [6.027, 8.603, 20.99], [0.779, 2.124, 19.163], [2.415, 4.937, 17.408], [0.78, 0.956, 22.991], [0.782, 3.394, 22.93], [0.729, 8.302, 15.164], [2.53, 7.347, 22.569], [2.974, 7.459, 16.926], [7.785, 6.2, 22.993], [9.529, 0.623, 21.182], [6.032, 0.628, 21.179], [0.992, 7.348, 18.627], [7.916, 9.739, 19.416], [4.203, 2.146, 18.66], [0.7, 9.762, 19.376], [9.531, 5.878, 21.175], [9.528, 8.599, 20.988], [4.28, 6.201, 22.989], [7.816, 5.892, 17.113], [7.778, 10.013, 21.475], [6.03, 2.104, 22.56], [4.564, 0.367, 16.314], [2.435, 3.3, 18.679], [1.749, 5.651, 14.897], [5.926, 7.294, 16.991], [2.53, 2.104, 22.559], [4.36, 9.881, 19.23], [2.528, 5.88, 21.174], [2.364, 3.096, 14.558], [2.114, 9.897, 17.302], [9.413, 9.602, 15.31], [7.78, 0.954, 22.995], [9.531, 7.346, 22.569], [0.78, 8.641, 22.945], [6.031, 7.349, 22.57], [2.318, 10.423, 14.547], [7.775, 8.64, 22.946], [7.764, 0.407, 15.828], [0.907, 1.736, 14.011], [4.047, 9.864, 12.097], [1.834, 8.584, 12.521], [9.459, 9.576, 17.386], [6.017, 4.7, 14.821], [7.848, 0.286, 17.927], [7.322, 5.92, 15.146], [5.741, 8.386, 13.516], [0.68, 4.57, 19.309], [6.582, 1.606, 18.212], [7.148, 7.089, 13.695], [9.067, 2.69, 12.219], [6.057, 9.361, 15.537], [8.93, 4.064, 16.952], [5.026, 0.635, 18.056], [1.132, 10.27, 10.536], [5.899, 5.591, 13.23], [9.329, 2.595, 13.981], [10.373, 0.999, 15.827], [2.862, 0.521, 16.152]]}, "structure_after_r2SCAN": {"cell_angstrom": [10.5, 10.5, 28.0], "elements": "O Si O O O O Si O O O Si O O O Si O O Si O Si O Si O O O Si O Si Si O Si Si O O O O Si O O O O O Si O O O O O Si Si Si Si O O O O O O O O Si O O Si Si Si O O Si O Si O O Hf O Hf Hf Hf Hf O Hf O Hf Hf O O Hf O Hf O Hf O Hf O O Hf O O O Hf O Hf O O O O O O O O O O Hf O O O O O O O O O O O Hf Hf Hf O Hf O O Hf O O O O Hf O Hf O Hf O O O Lu O O O Al Al O O O O Al Al Lu O Al O O O O Al", "tags": "01010000100110100100010101110100001000111101111011010101101111101001001111221122122112121211222211111221222112212122211112221221111212111222212111111111111111111111", "positions_angstrom": [[2.121, 7.28, 5.005], [6.765, 9.244, 9.509], [10.264, 1.556, 7.74], [6.735, 3.122, 14.896], [2.691, 8.242, 7.495], [8.355, 8.876, 6.56], [4.831, 10.38, 5.889], [0.05, 10.174, 5.78], [9.077, 1.596, 17.752], [6.27, 8.581, 8.128], [0.687, 0.964, 6.517], [2.504, 1.4, 11.855], [1.419, 2.298, 9.6], [10.127, 7.461, 5.376], [1.06, 8.652, 10.975], [0.096, 8.623, 7.792], [5.405, 4.219, 6.155], [5.944, 4.53, 9.513], [1.073, 3.748, 7.345], [0.381, 2.865, 8.5], [3.674, 9.359, 5.311], [8.992, 4.854, 10.129], [3.021, 3.514, 5.482], [8.233, 8.678, 9.824], [0.8, 4.905, 5.021], [4.913, 8.463, 11.96], [7.875, 7.086, 12.0], [2.862, 4.551, 14.321], [0.868, 6.426, 5.589], [6.129, 2.917, 9.336], [1.425, 3.586, 5.77], [3.498, 0.993, 8.112], [4.831, 1.484, 5.415], [4.603, 10.494, 7.481], [7.75, 1.991, 11.328], [6.742, 6.724, 6.398], [9.913, 8.779, 6.33], [4.023, 2.496, 7.714], [3.524, 0.624, 9.673], [3.319, 4.816, 12.778], [10.104, 8.293, 11.502], [7.44, 5.042, 9.724], [6.857, 8.356, 6.642], [4.963, 4.728, 10.77], [6.33, 9.749, 17.386], [9.727, 3.773, 9.154], [4.136, 7.074, 11.716], [1.055, 6.288, 7.208], [4.557, 5.552, 12.077], [8.847, 7.566, 10.832], [1.317, 7.613, 8.098], [1.334, 9.218, 13.796], [0.813, 2.128, 5.367], [9.62, 6.78, 16.833], [2.126, 0.716, 7.259], [0.046, 1.852, 11.765], [5.224, 1.572, 11.414], [6.137, 9.443, 5.646], [6.708, 0.363, 9.52], [1.536, 7.693, 9.738], [3.881, 0.729, 11.254], [9.52, 6.369, 9.939], [4.253, 4.928, 15.215], [5.452, 5.758, 6.769], [6.505, 1.726, 10.385], [3.242, 7.932, 5.977], [4.287, 6.706, 6.162], [5.837, 8.69, 10.689], [4.372, 2.923, 6.171], [5.309, 5.519, 8.375], [1.21, 1.272, 10.83], [10.484, 10.095, 13.455], [6.012, 4.687, 17.106], [8.394, 2.403, 15.56], [2.516, 3.334, 20.725], [4.266, 4.748, 21.211], [4.238, 5.891, 17.279], [9.601, 3.403, 18.66], [4.266, 9.995, 21.224], [6.02, 5.86, 20.931], [6.08, 8.252, 18.666], [9.515, 3.33, 20.729], [0.766, 4.745, 21.211], [2.606, 8.541, 18.517], [2.097, 1.889, 16.845], [2.516, 0.608, 20.928], [9.628, 8.176, 18.641], [4.265, 8.621, 22.696], [0.534, 0.66, 17.603], [7.762, 3.372, 22.684], [5.899, 3.368, 18.636], [7.772, 4.332, 19.079], [9.517, 2.079, 22.313], [2.515, 8.582, 20.741], [4.262, 3.376, 22.682], [0.767, 9.993, 21.224], [9.191, 4.379, 11.636], [4.228, 4.576, 19.023], [7.799, 7.128, 18.634], [1.165, 6.531, 16.358], [4.282, 7.261, 18.846], [7.768, 4.746, 21.214], [0.765, 6.18, 22.742], [7.904, 8.398, 14.582], [4.266, 0.937, 22.741], [6.013, 3.335, 20.727], [6.013, 8.583, 20.741], [0.766, 2.11, 18.937], [2.398, 4.916, 17.208], [0.766, 0.936, 22.743], [0.769, 3.374, 22.682], [0.716, 8.292, 15.021], [2.516, 7.327, 22.32], [2.95, 7.433, 16.69], [7.771, 6.179, 22.745], [9.516, 0.602, 20.933], [6.018, 0.608, 20.931], [0.982, 7.338, 18.404], [7.917, 9.729, 19.174], [4.203, 2.131, 18.424], [0.677, 9.742, 19.136], [9.517, 5.858, 20.927], [9.514, 8.579, 20.74], [4.266, 6.181, 22.74], [7.808, 5.862, 16.939], [7.764, 9.993, 21.226], [6.016, 2.084, 22.312], [4.575, 0.387, 16.094], [2.426, 3.274, 18.445], [1.668, 5.575, 14.717], [5.908, 7.282, 16.773], [2.517, 2.084, 22.31], [4.352, 9.871, 18.995], [2.515, 5.86, 20.926], [2.398, 3.029, 14.426], [2.141, 9.904, 17.092], [9.388, 9.589, 15.093], [7.766, 0.934, 22.746], [9.518, 7.326, 22.32], [0.766, 8.621, 22.696], [6.018, 7.329, 22.322], [2.314, 10.411, 14.383], [7.761, 8.62, 22.698], [7.756, 0.383, 15.628], [0.892, 1.731, 13.838], [4.036, 9.823, 12.023], [1.864, 8.533, 12.428], [9.443, 9.549, 17.156], [5.983, 4.673, 14.705], [7.845, 0.26, 17.683], [7.317, 5.879, 14.974], [5.678, 8.289, 13.4], [0.656, 4.558, 19.065], [6.586, 1.596, 17.98], [7.11, 7.032, 13.545], [9.052, 2.751, 12.117], [6.041, 9.344, 15.33], [8.927, 4.046, 16.74], [5.03, 0.625, 17.831], [1.063, 10.209, 10.46], [5.834, 5.56, 13.112], [9.343, 2.633, 13.858], [10.358, 0.972, 15.629], [2.878, 0.541, 15.945]]}, "run_times": ["melt and quench of 2 cells with the learned potential PET-MAD, 64 runs (164 atoms): 2,126 to 6,002 s each on 4 vCPUs (AMD EPYC, Intel Xeon).", "r²SCAN relaxation, 128 runs (164 atoms): 113 to 1,000 s each on 16 vCPUs (AMD EPYC, Intel Xeon).", "HSE06 single point, 4 runs (164 atoms): 379 to 558 s each on 16 vCPUs (AMD EPYC)."]}